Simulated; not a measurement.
{"formula": "NbRh3", "space_group": "Pm-3m", "property": "relaxed structure and ground state", "method": {"name": "vdW-DF2", "program": "VASP 6.6.1", "in_general": "The crystal is relaxed with density functional theory in VASP, a plane-wave PAW code, using vdW-DF2, a nonlocal van der Waals functional, with spin. DFT starts from a learned potential's guess (PET-MAD or PET-OMat) where that lies near the starting structure, and from the starting structure too where the guess goes far. A few collinear magnetic orders are tried wherever a moment survives, and the relaxation keeps the starting symmetry unless such an order lowers it. All this is at 0 K, for perfectly ordered crystals, without zero-point energy, spin–orbit coupling or a Hubbard U. VASP gives the energies, forces and stresses, and our own optimiser moves the atoms and the cell, with the stress corrected for the finite cutoff."}, "structure": {"cell": {"a": 3.993}, "sites": [["Nb", "1a", 0, 0, 0], ["Rh", "3c", 0, 0.5, 0.5]], "relaxed_in": "vdW-DF2", "starting_structure": "a measured one from the Crystallography Open Database", "before_relaxation": {"space_group": "Pm-3m", "cell": {"a": 3.857}, "sites": [["Nb", "1a", 0, 0, 0], ["Rh", "3c", 0, 0.5, 0.5]]}}, "values": {"volume_Å3_per_atom": 15.92, "density_g_per_cm3": 10.47, "formation_energy_eV_per_atom": -0.503, "band_gap_eV": 0.0, "magnetic_order": "none"}, "measured": ["Measured at an unlisted temperature: a = 3.857 Å (Transactions of the Metallurgical Society of AIME 230, 1250, 1964; COD 1539040). The relaxed volume is 11.0% larger."], "notes_on_the_results": {"notes": ["Relaxed NbRh₃: space group Pm-3m, 4 atoms in the primitive cell, 15.92 Å³ per atom, 10.47 g/cm³", "Neighbours: Nb has 12 Rh at 2.82 Å [cuboctahedron]. Rh has 4 Nb at 2.82 Å and 8 Rh at 2.82 Å [cuboctahedron]. The shortest Nb–Nb distance is 3.99 Å.", "Formation energy: −0.503 eV per atom, from bcc Nb (space group Im-3m) and fcc Rh (space group Fm-3m).", "Magnetism: no moments. No lower state came from starting with parallel spins.", "Band gap (vdW-DF2): none, so it is a metal. The density of states at the Fermi level, averaged over about 0.1 eV, is 0.66 per eV per atom."]}, "run_times": {"this_calculation": ["VASP, vdW-DF2 single point, 3 runs (4 atoms, light settings): from 19 s (5×5×5 k-mesh, spin-polarised) to 42 s (500 k-points, spin-polarised) on 16 vCPUs, summing to 81 s.", "The learned potential PET-OMat, finite-difference Hessian to precondition DFT's relaxation, 2 runs (4 atoms): 6 to 8 s each on 4 vCPUs (AMD EPYC).", "VASP, vdW-DF2 relaxation, 2 runs (4 atoms, 3 steps): 54 s (500 k-points) and 1.9 min (13×13×13 k-mesh) on 16 vCPUs (Intel Xeon).", "VASP, vdW-DF2 single point with band energies (4 atoms, 686 k-points, bands at 100 k-points): 46 s on 16 vCPUs (Intel Xeon).", "Together these used 79 vCPU-minutes."]}}